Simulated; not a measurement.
{"reaction": "Si(GeH3)(NMe2)3 → Si(NMe2)3 + GeH3", "what": "Loss of GeH3 from tris(dimethylamino)(germyl)silane as a radical, in the gas", "ligands": {"GeH3": "germyl", "NMe2": "dimethylamido"}, "about": "Each species is calculated as one uncharged molecule in vacuum, in its lowest form found, whatever its form in a real solid, liquid or vapour. Molecules are chosen to fill series, and some have never been made.", "series": ["Loss of GeH3 from M(GeH3)(NMe2)3 as a radical, in the gas", "Loss of X from Si(NMe2)3X as a radical, in the gas", "Loss of GeH3 from Si(GeH3)Z3 as a radical, in the gas"], "method": {"program": "The DFT code, in Gaussian basis sets, with all electrons and scalar relativity (X2C).", "structures": "Shapes, conformers and spins were searched with the learned potential OrbMol-v2. The lowest few of each spin were then relaxed in PBE0-D3(BJ), which also gave the harmonic vibrations. That used x2c-TZVPPall on C and H, and the energies' basis on other atoms.", "energies": "Single points on those structures, each with a search for lower electronic states, in x2c-TZVPPall (quadruple zeta from K on) with added diffuse functions, and with no counterpoise correction. Open shells are unrestricted, and so is a singlet where that lowers it. Each species has the spin that is lowest in ωB97M-V, which is the main method. ωB97M(2) is a double hybrid.", "CCSD(T)": "On restricted Hartree–Fock orbitals, in x2c-TZVPPall, plus MP2's change on going to x2c-QZVPPall with added diffuse functions. Hf to Hg instead have cc-pwCVTZ-PP and cc-pwCVQZ-PP, with core potentials. The valence is correlated, with any shells just under it, and the rest is frozen. It isn't extrapolated to a complete basis.", "thermal_terms": "An ideal gas at 1 bar, of rigid rotors with PBE0-D3(BJ)'s unscaled harmonic vibrations. The entropy of modes under about 100 cm⁻¹ is damped by Grimme's formula. Only one conformer counts, so entropies and free energies of floppy molecules are rough. All the methods share these terms, and the spin–orbit shift.", "charges_and_bond_orders": "Intrinsic charges and spin populations come from the DFT code's own form of intrinsic atomic orbitals, and bond orders are Wiberg–Mayer indices in similar orbitals.", "spin_orbit_coupling": "Only degenerate radicals' first-order lowering is counted, from their PBE0 orbitals, or for a free atom from the DFT code's built-in PBE atom."}, "check_against_measurements": "On 36 measured main-group bond enthalpies (nearly all to H, halogens or alkyls, and none of them to Ga or In), ωB97M-V is off by a mean of 10 kJ/mol (3.1%), and passes the marks that were set beforehand. Its changes between like molecules are 18% off, and 40 of the 40 clear ones have the right sign. The other methods' mean errors are PBE0-D3(BJ) 4.7% on 39, r²SCAN-D4 5.4% on 39, ωB97M(2) 3.3%, CCSD(T) 3.3% on 38. Cases that the two ωB97M functionals were probably fitted to don't count for those.", "check_of_the_search": "Of 139 random reactions that were searched again, with 2.5 times the effort and other random starts, 0 of 263 species and 2 of 32 saddles came out over 4 kJ/mol lower. The largest fall in a barrier was 41 kJ/mol (13%). The reaction enthalpies moved by a mean of 0.1 kJ/mol (0.04%). That leaves out 1 whose repeat hadn't ended.", "products_less_reactants": {"enthalpy_at_298_K_kJ_per_mol": {"ωB97M-V": 315.0, "PBE0-D3(BJ)": 303.5, "r²SCAN-D4": 287.8, "ωB97M(2)": 316.5, "CCSD(T)": 315.9}, "agreement": "The 5 values agree on its sign. They span 29 kJ/mol, or 9% of ωB97M-V's.", "its_parts_kJ_per_mol": {"ωB97M-V electronic energy": 324.2, "spin–orbit shift": 0.0, "PBE0-D3(BJ) zero-point energy": -11.3, "heating to 298 K": 2.1}, "PBE0-D3(BJ)_entropy_at_298_K_J_per_mol_K": 177, "ωB97M-V_Gibbs_energy_at_1_bar_kJ_per_mol": {"298 K": 262, "500 K": 225, "700 K": 189}, "D3(BJ)_dispersion's_part_of_PBE0's_value_kJ_per_mol": 18.1}, "the_broken_bond_in_PBE0-D3(BJ)": {"ligand": "GeH3", "distances_Å": {"Si–Ge": 2.39}, "bond_order": 0.86, "relaxed_force_constant_N_per_m": 150, "ligand's_intrinsic_charge_e": -0.16, "ligand's_Bader_charge_e": -0.36, "electronic_energy_to_part_the_unrelaxed_fragments_kJ_per_mol": 320, "their_relaxation_afterwards_kJ_per_mol": {"the rest": -3, "the ligand": -5}}, "ceilings_on_the_rate": {"method": "A rough ceiling, as no path was searched: the equilibrium constant, times the rate at which the two products would rejoin if every collision of hard spheres 5 Å across did so, and at most kT/h. A barrier to rejoining, a change of spin or the need to line up makes the real rate lower, perhaps by powers of ten. It's the forward rate alone, in the high-pressure limit, so a small molecule at a reactor's pressure can be far slower, and a surface far faster. The rates aren't checked against measurements, and an error of 10 kJ/mol changes one 8-fold at 300 °C. The methods share their entropies, whose error can be tenfold too, and isn't in the spread.", "200 °C": {"log10_of_the_rate_per_s": {"ωB97M-V": -15.7, "PBE0-D3(BJ)": -14.4, "r²SCAN-D4": -12.7, "ωB97M(2)": -15.8, "CCSD(T)": -15.8}, "spread_across_methods_in_powers_of_ten": 3.2, "in_ωB97M-V": {"set_by": "the products' parting", "ΔH_kJ_per_mol": 313, "log10_of_the_prefactor_of_exp(−ΔH/RT)_per_s": 18.9}}, "300 °C": {"log10_of_the_rate_per_s": {"ωB97M-V": -9.6, "PBE0-D3(BJ)": -8.6, "r²SCAN-D4": -7.1, "ωB97M(2)": -9.7, "CCSD(T)": -9.7}, "spread_across_methods_in_powers_of_ten": 2.6, "in_ωB97M-V": {"set_by": "the products' parting", "ΔH_kJ_per_mol": 312, "log10_of_the_prefactor_of_exp(−ΔH/RT)_per_s": 18.8}}, "400 °C": {"log10_of_the_rate_per_s": {"ωB97M-V": -5.4, "PBE0-D3(BJ)": -4.5, "r²SCAN-D4": -3.3, "ωB97M(2)": -5.5, "CCSD(T)": -5.4}, "spread_across_methods_in_powers_of_ten": 2.2, "in_ωB97M-V": {"set_by": "the products' parting", "ΔH_kJ_per_mol": 311, "log10_of_the_prefactor_of_exp(−ΔH/RT)_per_s": 18.8}}}, "species": [{"species": "Si(GeH3)(NMe2)3", "name": "tris(dimethylamino)(germyl)silane", "formula": "C6H21GeN3Si", "spin": "singlet", "starts_relaxed": {"by the learned potential": 32, "by DFT, until clearly higher": 2}, "in_PBE0-D3(BJ)": {"bonds_to_the_centre": [{"ligand": "GeH3", "count": 1, "distances_Å": {"Si–Ge": 2.39}, "bond_order": 0.86, "relaxed_force_constant_N_per_m": 150, "ligand's_intrinsic_charge_e": -0.16}, {"ligand": "NMe2", "count": 3, "distances_Å": {"Si–N": 1.717}, "bond_order": 0.83, "relaxed_force_constant_N_per_m": 418, "ligand's_intrinsic_charge_e": -0.35}], "angles_degrees": {"Ge–Si–N": [109], "N–Si–N": [110]}, "centre's_charge_e": {"intrinsic": 1.21, "Bader": 2.71}, "dipole_moment_D": 1.97, "highest_filled_level_eV": -5.91, "orbital_gap_eV": 5.6, "zero_point_energy_kJ_per_mol": 714.0, "entropy_at_298_K_J_per_mol_K": 562, "strongest_harmonic_infrared_bands_[cm⁻¹,km/mol]": [[1019, 386], [1331, 220], [2109, 417], [2978, 513], [3019, 275]], "atoms_Å": "Si 0.000 0.000 0.000; Ge 0.478 -2.004 -1.212; H 0.083 -3.267 -0.434; H -0.268 -2.075 -2.552; H 1.969 -2.153 -1.542; C 1.556 1.134 2.015; N 0.898 -0.020 1.464; C 0.889 -1.163 2.339; H 2.601 0.911 2.269; H 1.065 1.489 2.933; H 1.551 1.952 1.295; H 0.347 -0.962 3.274; H 0.405 -2.014 1.855; H 1.909 -1.467 2.608; C -2.664 -0.172 -0.698; N -1.684 0.047 0.334; C -2.240 0.489 1.584; H -2.186 -0.533 -1.611; H -3.208 0.748 -0.952; H -3.406 -0.919 -0.390; H -1.450 0.613 2.325; H -2.963 -0.237 1.975; H -2.764 1.451 1.485; C -0.310 2.561 -1.052; N 0.456 1.346 -0.964; C 1.748 1.423 -1.595; H 0.193 3.403 -0.557; H -0.476 2.849 -2.099; H -1.284 2.428 -0.580; H 2.390 2.184 -1.129; H 2.269 0.466 -1.521; H 1.657 1.674 -2.659"}}, {"species": "Si(NMe2)3", "name": "tris(dimethylamido)silicon", "formula": "C6H18N3Si", "spin": "doublet", "⟨S²⟩_in_ωB97M-V": 0.752, "starts_relaxed": {"by the learned potential": 32, "by DFT, until clearly higher": 1}, "in_PBE0-D3(BJ)": {"bonds_to_the_centre": [{"ligand": "NMe2", "count": 3, "distances_Å": {"Si–N": 1.728}, "bond_order": 0.89, "relaxed_force_constant_N_per_m": 370, "ligand's_intrinsic_charge_e": -0.33}], "angles_degrees": {"N–Si–N": [108, 110]}, "centre's_charge_e": {"intrinsic": 1.02, "Bader": 2.32}, "centre's_intrinsic_spin_population": 0.68, "dipole_moment_D": 0.96, "highest_filled_level_eV": -4.45, "orbital_gap_eV": 3.3, "zero_point_energy_kJ_per_mol": 650.1, "entropy_at_298_K_J_per_mol_K": 510, "strongest_harmonic_infrared_bands_[cm⁻¹,km/mol]": [[1016, 439], [1243, 182], [1325, 171], [2982, 630], [3016, 274]], "atoms_Å": "Si 0.000 0.000 0.000; C -2.294 -1.256 -1.024; N -1.234 -1.208 -0.052; C -1.082 -2.426 0.703; H -3.261 -1.434 -0.537; H -2.355 -0.309 -1.560; H -2.146 -2.060 -1.758; H -0.238 -2.343 1.391; H -0.901 -3.293 0.054; H -1.980 -2.638 1.297; C 0.064 0.941 -2.590; N -0.280 1.191 -1.214; C -0.769 2.521 -0.964; H -0.813 1.019 -3.247; H 0.477 -0.064 -2.700; H 0.816 1.653 -2.955; H -0.973 2.652 0.098; H -1.700 2.715 -1.516; H -0.042 3.284 -1.272; C 1.098 1.516 2.009; N -0.021 0.727 1.562; C -1.047 0.552 2.556; H 1.855 1.578 1.225; H 1.572 1.080 2.899; H 0.791 2.539 2.265; H -0.662 0.051 3.454; H -1.862 -0.047 2.151; H -1.459 1.520 2.874"}}, {"species": "GeH3", "name": "germyl radical", "formula": "H3Ge", "smiles": "[GeH3]", "spin": "doublet", "⟨S²⟩_in_ωB97M-V": 0.751}], "run_times": ["search over shapes, conformers and spins, with the learned potential OrbMol-v2, 3 runs (4 to 32 atoms): 14 to 460 s each on 4 vCPUs (AMD EPYC).", "PBE0-D3(BJ) relaxations and vibrations, in the DFT code, 2 runs (28 to 32 atoms): 95 to 358 s each on 16 vCPUs (AMD EPYC).", "single points in four functionals, with PBE0's charges and bond orders, in the DFT code, 2 runs (28 to 32 atoms): 55 to 204 s each on 16 vCPUs (AMD EPYC).", "PBE0-D3(BJ) relaxations and vibrations, in the DFT code (4 atoms): 54 s on 4 vCPUs (AMD EPYC).", "single points in four functionals, with PBE0's charges and bond orders, in the DFT code (4 atoms): 15 s on 4 vCPUs (AMD EPYC).", "CCSD(T) in a triple-zeta basis, and MP2 in a quadruple-zeta one, in the DFT code, 2 runs (28 to 32 atoms): 60 to 70 s each on one H200.", "CCSD(T) in a triple-zeta basis, and MP2 in a quadruple-zeta one, in the DFT code (4 atoms): 16 s on 4 vCPUs (AMD EPYC).", "PBE0-D3(BJ) single points of the two unrelaxed fragments, in the DFT code (28 atoms): 11 s on 8 vCPUs (AMD EPYC)."]}